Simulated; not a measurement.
{"material": "amorphous Si₈₄Mg₁₆ oxide", "family": "silicate glasses and oxynitrides", "design": {"base": "Si", "second": "Mg", "second_percent": 16, "third": null, "third_percent": 0, "fourth": null, "fourth_percent": 0, "nitrogen": 0}, "nominal_atomic_percent": {"Mg": 5.63, "O": 64.79, "Si": 29.58}, "method": "One cell of this glass, which learned potentials quenched from the melt and DFT then relaxed. One cell's values scatter about the glass's. Springs kept the hot anions from pairing. So fast a quench leaves more disorder than a real glass has, and the composition may really crystallise or unmix. VASP then calculated the cells in r²SCAN+rVV10 at one k-point, without spin. A cell counts as relaxed if no force is over 0.15 eV/Å. A learned potential proposes how the ions follow a strain or a field, and directions in which it slides are pinned. That can leave one cell's modulus a fifth too high. The moduli are Voigt's averages, an upper bound. Neighbours are counted within 1.32 times the cation's usual distance to its three nearest anions, and their means are over the cations. The mean bond length averages each kind of bond's median. The formation energy is from the elements' crystals and molecules, whose runs had their own cutoff and k-meshes, with no correction. The electrons' responses are plain r²SCAN's. The spectrum is of independent electrons on a finer mesh, with the empty bands raised by HSE06's shift. Tauc's line is fitted where α is 30,000 to 200,000 per cm, and no gap is given where it ends well below the cells' lowest transitions. The index is at 633 nm, from ε∞ in a finite field, with that spectrum's dispersion.", "check_against_measurements": {"summary": "Against measurements on dense films and bulk glasses of oxides and oxynitrides, this method's mean error, and its root-mean-square error in a change, were: density 1% low and 5% (45 cases); Young's modulus 18% low and 21% (29 cases); index 1% high and 3% (34 cases); dielectric constant κ 3% low and 37% (76 cases); Tauc gap 13% low and 23% (31 cases, and 1 with no value). Over amorphous materials of all sorts, they were 1% high and 2% for 50 bond lengths, and 1% high and 13% for 53 coordination numbers. No formation energy or thermal conductivity was compared.", "properties": {"density": {"bar": "met", "least_change_taken_as_resolved": "12%"}, "Young's modulus": {"bar": "missed, with an error in a change of 21% (23% among films), against a bar of 11% and 64% for predicting no change", "least_change_taken_as_resolved": "26%"}, "refractive index": {"bar": "missed, with an error in a change of 4.1% among films, against a bar of 3.5% and 19% for predicting no change", "least_change_taken_as_resolved": "7%"}, "dielectric constant κ": {"bar": "missed, with an error in a change of 37% (45% among films), against a bar of 15% and 90% for predicting no change", "least_change_taken_as_resolved": "45%"}, "Tauc gap": {"bar": "missed, with an error in a change of 23%, against a bar of 9% and 39% for predicting no change", "least_change_taken_as_resolved": "26%"}, "mean bond length": {"bar": "missed, with an error in a change of 2.7% among films, against a bar of 2% and 22% for predicting no change", "least_change_taken_as_resolved": "4%"}, "mean coordination number": {"bar": "missed, with an error in a change of 13% (15% among films), against a bar of 10% and 69% for predicting no change", "least_change_taken_as_resolved": "17%"}}}, "atoms_in_the_cell": {"Mg": 6, "O": 64, "Si": 29}, "density_g_per_cm3": 2.268, "youngs_modulus_gpa": 68.455, "mean_coordination": 4.086, "mean_bond_length_angstrom": 1.699, "formation_energy_ev_per_atom": -2.97, "static_dielectric_constant": 4.303, "refractive_index": 1.481, "tauc_gap_ev": 6.946, "bulk_modulus_gpa": 45.693, "shear_modulus_gpa": 27.375, "electronic_dielectric_constant": 2.17, "hse06_gap_between_levels_at_gamma_ev": 6.041, "failures": [], "structure_from_the_learned_potential": {"cubic_cell_side_angstrom": 11.334, "positions_angstrom": {"Mg": [[4.738, 5.125, 3.123], [2.473, 10.447, 6.138], [8.48, 6.855, 8.533], [1.79, 1.179, 4.845], [3.378, 2.319, 1.849], [5.051, 2.739, 10.158]], "O": [[0.283, 4.468, 3.365], [9.302, 3.14, 6.233], [10.038, 9.14, 4.814], [11.044, 8.425, 0.56], [7.082, 8.125, 2.445], [5.385, 4.991, 10.558], [9.446, 5.388, 7.448], [5.261, 9.477, 3.88], [1.953, 7.737, 8.118], [8.608, 3.92, 0.131], [6.486, 7.26, 0.061], [9.16, 7.556, 6.621], [4.943, 3.103, 2.924], [6.858, 2.366, 10.265], [2.141, 4.089, 6.505], [2.882, 6.57, 6.008], [0.575, 8.705, 3.104], [8.941, 3.341, 8.945], [2.462, 4.074, 1.617], [6.818, 5.983, 8.499], [4.08, 11.091, 2.128], [8.414, 9.899, 6.79], [4.903, 3.936, 8.423], [1.662, 6.9, 1.635], [9.577, 7.809, 9.699], [4.635, 1.8, 6.768], [4.225, 6.462, 8.627], [8.471, 9.05, 0.404], [8.003, 0.969, 6.049], [3.751, 10.478, 10.933], [9.015, 4.448, 2.651], [3.635, 1.811, 11.308], [4.523, 1.018, 9.17], [2.842, 4.907, 4.038], [2.009, 0.273, 9.552], [9.407, 1.511, 10.738], [3.487, 0.02, 4.669], [5.955, 9.755, 0.754], [7.387, 8.379, 4.919], [0.292, 6.487, 6.423], [8.636, 0.317, 8.624], [4.616, 4.394, 5.87], [10.262, 10.342, 10.304], [6.631, 5.028, 1.583], [0.734, 10.939, 4.584], [6.817, 3.246, 6.898], [11.298, 3.75, 7.787], [5.925, 0.728, 3.617], [1.602, 0.793, 6.833], [5.404, 6.754, 3.949], [3.843, 10.499, 7.394], [7.3, 2.507, 1.963], [3.621, 8.598, 1.345], [2.0, 2.617, 8.7], [2.746, 7.114, 10.633], [6.296, 11.218, 7.645], [1.316, 8.776, 5.725], [1.901, 5.253, 8.909], [2.01, 2.432, 3.47], [11.076, 1.04, 8.723], [7.212, 2.888, 4.424], [9.763, 5.734, 4.749], [4.318, 6.149, 1.281], [10.473, 6.615, 2.36]], "Si": [[5.213, 3.294, 6.934], [4.775, 0.382, 7.665], [2.695, 6.661, 9.098], [3.405, 0.571, 10.292], [3.125, 5.017, 5.631], [0.27, 9.456, 4.494], [8.709, 8.817, 5.674], [0.25, 7.693, 1.882], [7.044, 8.573, 0.914], [9.839, 8.855, 10.847], [4.68, 10.982, 3.681], [4.373, 9.976, 0.975], [9.888, 0.421, 9.637], [6.287, 2.259, 3.229], [3.051, 7.17, 0.881], [1.524, 3.974, 8.007], [1.804, 3.978, 3.044], [5.768, 5.899, 0.519], [1.318, 1.143, 8.368], [1.61, 7.405, 6.567], [5.438, 5.446, 8.95], [10.24, 5.294, 3.248], [6.196, 8.116, 3.821], [7.837, 11.294, 7.298], [10.052, 6.267, 6.217], [7.84, 2.548, 5.856], [7.921, 3.955, 1.578], [9.72, 3.788, 7.657], [8.374, 2.723, 10.353]]}}, "structure_relaxed_by_dft": {"cubic_cell_side_angstrom": 11.325, "positions_angstrom": {"Mg": [[4.732, 5.117, 3.117], [2.451, 10.444, 6.126], [8.478, 6.846, 8.531], [1.81, 1.19, 4.842], [3.363, 2.334, 1.836], [5.028, 2.75, 10.145]], "O": [[0.285, 4.481, 3.369], [9.287, 3.154, 6.22], [10.028, 9.134, 4.824], [11.058, 8.436, 0.564], [7.061, 8.095, 2.44], [5.377, 4.985, 10.546], [9.449, 5.382, 7.461], [5.277, 9.47, 3.885], [1.944, 7.741, 8.118], [8.597, 3.911, 0.122], [6.481, 7.253, 0.051], [9.165, 7.553, 6.636], [4.936, 3.101, 2.908], [6.834, 2.366, 10.251], [2.161, 4.088, 6.509], [2.883, 6.573, 6.004], [0.574, 8.706, 3.11], [8.941, 3.314, 8.933], [2.464, 4.094, 1.606], [6.818, 5.969, 8.485], [4.093, 11.078, 2.13], [8.362, 9.879, 6.777], [4.886, 3.936, 8.411], [1.669, 6.902, 1.659], [9.591, 7.771, 9.707], [4.605, 1.808, 6.747], [4.218, 6.461, 8.623], [8.483, 9.025, 0.413], [8.0, 0.971, 6.024], [3.77, 10.472, 10.92], [9.01, 4.45, 2.645], [3.634, 1.809, 11.303], [4.504, 1.029, 9.15], [2.844, 4.904, 4.032], [2.005, 0.265, 9.551], [9.38, 1.491, 10.733], [3.488, 0.018, 4.668], [5.972, 9.755, 0.754], [7.392, 8.326, 4.91], [0.298, 6.471, 6.418], [8.635, 0.319, 8.593], [4.63, 4.403, 5.855], [10.25, 10.322, 10.276], [6.627, 5.019, 1.579], [0.747, 10.934, 4.604], [6.806, 3.228, 6.904], [11.299, 3.737, 7.757], [5.926, 0.731, 3.631], [1.608, 0.808, 6.835], [5.377, 6.738, 3.956], [3.827, 10.485, 7.38], [7.303, 2.497, 1.963], [3.641, 8.59, 1.346], [2.002, 2.62, 8.717], [2.741, 7.113, 10.635], [6.278, 11.24, 7.63], [1.308, 8.765, 5.721], [1.889, 5.257, 8.907], [2.013, 2.438, 3.458], [11.069, 1.048, 8.73], [7.19, 2.908, 4.421], [9.75, 5.739, 4.75], [4.319, 6.142, 1.285], [10.462, 6.623, 2.361]], "Si": [[5.202, 3.294, 6.922], [4.75, 0.39, 7.644], [2.688, 6.663, 9.099], [3.406, 0.569, 10.283], [3.134, 5.02, 5.624], [0.267, 9.454, 4.5], [8.696, 8.797, 5.675], [0.255, 7.694, 1.888], [7.048, 8.559, 0.912], [9.848, 8.838, 10.842], [4.686, 10.97, 3.685], [4.387, 9.97, 0.971], [9.874, 0.415, 9.624], [6.281, 2.26, 3.226], [3.053, 7.164, 0.891], [1.528, 3.971, 8.006], [1.801, 3.987, 3.035], [5.764, 5.892, 0.516], [1.318, 1.147, 8.373], [1.609, 7.399, 6.567], [5.432, 5.441, 8.938], [10.229, 5.301, 3.25], [6.187, 8.091, 3.825], [7.819, 11.291, 7.277], [10.046, 6.258, 6.222], [7.829, 2.554, 5.845], [7.918, 3.949, 1.574], [9.719, 3.778, 7.652], [8.356, 2.71, 10.34]]}}, "run_times": ["melt and quench on the learned potential PET-MAD-S 1.6 (with VASP's single points, to correct its pressure), 4 runs (99 to 102 atoms): 4,656 to 7,473 s each on 4 vCPUs (AMD EPYC).", "r²SCAN+rVV10 relaxation in VASP, 6 runs (99 to 102 atoms): 273 to 604 s each on 16 vCPUs (AMD EPYC, Intel Xeon).", "r²SCAN response to a field in VASP, 4 runs (99 to 102 atoms): 1,026 to 1,936 s each on 16 vCPUs (AMD EPYC).", "r²SCAN+rVV10 force constants in VASP, 4 runs (99 to 102 atoms): 601 to 747 s each on 16 vCPUs (AMD EPYC, Intel Xeon).", "r²SCAN+rVV10 elastic constants in VASP, 6 runs (99 to 102 atoms): 691 to 1,237 s each on 16 vCPUs (AMD EPYC, Intel Xeon).", "HSE06 levels in VASP, 4 runs (99 to 102 atoms): 133 to 196 s each on 16 vCPUs (AMD EPYC, Intel Xeon).", "r²SCAN optical spectrum in VASP, 4 runs (99 to 102 atoms): 618 to 962 s each on 16 vCPUs (AMD EPYC).", "melt and quench on the learned potential PET-MAD-S 1.6, 2 runs (100 atoms): 2,757 to 2,894 s each on 4 vCPUs (Intel Xeon).", "r²SCAN response to a field in VASP (again, by damped steps, as the Born charges had missed their sum rule), 2 runs (99 to 102 atoms): 1,945 to 2,144 s each on 16 vCPUs (AMD EPYC)."]}